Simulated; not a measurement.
{"formula": "B6O", "space_group": "R-3m", "property": "the elastic constants, and the bulk, shear and Young's moduli, in HSE06+D3", "method": {"name": "small strains in HSE06, starting from the crystal as relaxed in HSE06+D3", "program": "dft", "run_in": "HSE06+D3", "as_run": ["The DFT code strained the relaxed crystal in HSE06+D3. Its stresses are corrected for a coarse k-mesh by runs of r²SCAN+rVV10."], "in_general": "The crystal is relaxed in HSE06, with D3 dispersion if its ground state is in HSE06+D3 or has layers, chains or molecules, and strained slightly along each independent direction, in its magnetic order. Each cell's atoms are relaxed on a coarse k-mesh, and r²SCAN's change of stress on a fine one corrects for that, except in magnetic, correlated or nearly gapless insulators. The moduli are Hill's means at 0 K. The DFT code relaxes the crystal and each strained cell's atoms, and gives the stresses. Our own scripts combine them and fit the constants."}, "notes": ["The DFT code strained the relaxed crystal in HSE06+D3. Its stresses are corrected for a coarse k-mesh by runs of r²SCAN+rVV10."], "values": {"bulk_modulus_in_HSE06+D3_in_GPa": 247, "shear_modulus_in_HSE06+D3_in_GPa": 226, "Young's_modulus_in_HSE06+D3_in_GPa": 520}, "structure": {"cell": {"a": 5.332, "c": 12.173}, "sites": [["B", "18h", 0.1105, 0.8895, 0.3875], ["B", "18h", 0.1577, 0.8423, 0.1403], ["O", "6c", 0, 0, 0.1214]], "relaxed_in": "HSE06+D3", "starting_structure": "a measured one from the Crystallography Open Database"}, "notes_on_the_results": {"notes": ["Elastic constants in GPa (atoms relaxed under strains of about 1%, x along a and y in the plane of a and b): C₁₁ = 638, C₁₂ = 136, C₁₃ = 51.2, C₃₃ = 501, C₄₄ = 194, C₁₄ = 26.4.", "A polycrystal, by Hill's mean: bulk modulus 247 GPa, shear modulus 226 GPa, Young's modulus 520 GPa, Poisson's ratio 0.15.", "Held at the hybrid's lattice and not its own, and with its atoms relaxed, r²SCAN+rVV10 gives a bulk modulus of 256 GPa and a shear modulus of 224 GPa."]}, "run_times": {"this_calculation": ["r²SCAN+rVV10 relaxation in a fixed cell for the elastic constants, 5 runs (14 atoms, 6×6×6 k-mesh, 4 steps): 5 to 9 s each on 16 vCPUs, summing to 34 s.", "HSE06+D3 relaxation in a fixed cell for the elastic constants, 4 runs (14 atoms, 4×4×4 k-mesh, 3 steps): 7 to 8 s each on 16 vCPUs (AMD EPYC), summing to 30 s.", "r²SCAN+rVV10 single point for the elastic constants, 8 runs (14 atoms): from 4 s (4×4×4 k-mesh) to 6 s (6×6×6 k-mesh) on 4 vCPUs (AMD EPYC), summing to 38 s.", "Together these used 20 vCPU-minutes."]}}